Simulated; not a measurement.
{"material": "amorphous SiO₂/largely crystalline HfO₂ with an oxide layer of 75% V and 25% Tc", "family": "dipole layers between amorphous silica and largely crystalline hafnia", "design": {"dopant": "Tc", "codopant": "V", "share": 75}, "added_cations_1e14_per_cm2": {"Tc": 1.81, "V": 5.44}, "method": "Learned potentials made this structure. NEP89 quenched the two films, and PET-MAD relaxed them, and then, with every mass set to 25 u, melted the middle of the stack at 5000 K, held it at 3200 K for 4.5 ps, cooled it to 1400 K in 9 ps and then to 100 K, and relaxed it. r²SCAN at 500 eV (PAW, Γ point, dipole correction) then relaxed it for up to 12 steps, towards 0.12 eV/Å. Atoms tagged 0 stayed where the potentials put them, and those tagged 2 moved as one body. The undoped stacks' and crystalline oxides' values were calculated beforehand in the DFT code, with the same PAW files. A threshold shift is the vacuum step of a blank, which is the same stack with a layer of HfO₂, less this stack's. In trials with Tc alone, no chain of bonds joined the silica to the hafnia in 8 of 11 cells. The shift of such a cell is that of two separate faces with the oxide between them, and not of a bonded gate stack.", "check_against_measurements": "This method missed its check: for six elements, differences between mean shifts were 0.32 V off, where 0.25 was allowed and predicting no change gives 0.44. That supports a large change's direction, and not its size. The other quantities are unchecked. No measured shift was compared for Tc. No measured shift was compared for V.", "limits": "There is no silicon channel, gate metal or fixed charge, and the layer was put at the interface by hand. The potentials have no explicit long-range electrostatics. PET-MAD's energies favour large dipoles more than r²SCAN's do, so it probably exaggerates differences between layers. The slab's free faces can set its gap. The melt's height is fixed by an assumed volume for each oxide, which the added thickness mostly repeats.", "note": "This is one small glass. Its step scatters from glass to glass by 0.6 to 1.2 V, depending on the layer, so only the mean of many is a prediction. A state's shares are as the DFT code divides it among the atoms, and another division would give other shares.", "zero_of_the_shifts": "The blank only adds HfO₂ to HfO₂, which should shift nothing, yet its vacuum step lies 0.26 ± 0.05 V from that of the stack with no layer, for an unknown cause. So the zero of these shifts is unsure by about that much, and those from the blank were mostly more negative than the measured ones. This layer's mean shift is negative from the blank and positive from the stack with no layer, so the calculation doesn't show which way it moves a threshold.", "r2SCAN": {"vacuum_step_hafnia_less_silica_eV": -0.696, "slab_gap_eV": 1.743, "highest_filled_state_shares": {"O": 0.95, "Si": 0.0, "Hf": 0.05, "V": 0.0, "Tc": 0.0}, "lowest_empty_state_shares": {"O": 0.48, "Si": 0.0, "Hf": 0.03, "V": 0.01, "Tc": 0.48}, "threshold_shift_V": -0.994, "largest_force_left_eV_per_angstrom": 0.056, "dopants": {"Tc": {"effective_coordination_number": 3.93, "oxygen_bond_angstrom": 1.713, "share_of_its_oxygens_on_Si": 0.0, "share_of_its_oxygens_on_Hf": 0.62}, "V": {"effective_coordination_number": 3.9, "oxygen_bond_angstrom": 1.715, "share_of_its_oxygens_on_Si": 0.17, "share_of_its_oxygens_on_Hf": 0.78}}, "Si_O_Si_bridges": 45, "oxygens_on_one_Si": 6, "O_O_bonds": 0}, "structure_from_the_learned_potentials": {"cell_angstrom": [10.5, 10.5, 30.0], "elements": "O O O O O O O O O Si O O Si Si O Si Si Si O O O O O O O Si O O O O O Si O O O O O O O O O O Si Si Si O Si O O O Si O O O Si Si O O Si Si Si O Si O Si Si O O Si O Si Si O Hf O O O O O O O Hf Hf O O O Hf Hf O Hf O O O Hf Hf O Hf O O O Hf O O O O O O Hf O O O O Hf O O Hf O Hf Hf O O O O Hf O Hf O O O O O Hf O Hf Hf O Hf Hf O Hf O Hf O O V V O O O Tc O V Tc V O O O O O O O O O V O V O O O O O O O O", "tags": "100100010010101110101101110110001101111000110010000000101110111110110000222121121221112121122211111112121211212221111122122112111222221221222122111111111111111111111111111111", "positions_angstrom": [[1.254, 1.473, 10.18], [7.977, 2.748, 6.65], [0.426, 9.484, 7.233], [3.338, 9.752, 12.204], [2.584, 2.646, 5.523], [4.185, 0.449, 5.984], [9.515, 9.741, 5.046], [1.636, 5.551, 9.702], [2.039, 4.202, 7.549], [7.746, 1.691, 7.846], [0.754, 9.471, 11.743], [6.371, 1.012, 7.389], [2.34, 0.696, 9.213], [0.568, 9.525, 5.606], [4.088, 5.306, 16.758], [5.231, 4.796, 9.344], [1.185, 6.476, 10.939], [9.56, 9.828, 8.02], [4.614, 8.586, 10.472], [1.297, 8.131, 5.109], [8.308, 5.797, 10.092], [3.794, 1.023, 9.83], [8.597, 4.931, 5.409], [7.734, 7.465, 18.665], [6.45, 0.069, 9.952], [4.216, 2.339, 10.672], [0.085, 3.268, 6.021], [7.288, 6.802, 12.25], [5.7, 5.351, 10.813], [8.351, 9.051, 7.265], [9.152, 0.88, 7.85], [5.559, 10.349, 6.642], [5.629, 2.057, 11.403], [8.731, 8.951, 11.909], [2.138, 6.81, 7.285], [2.174, 9.626, 9.596], [9.66, 9.602, 9.58], [8.134, 1.552, 11.702], [0.812, 5.706, 12.318], [9.245, 4.48, 7.993], [2.243, 1.184, 7.675], [7.773, 6.522, 7.36], [7.298, 8.292, 11.608], [4.642, 8.745, 12.164], [9.147, 3.828, 6.484], [1.614, 5.299, 5.226], [6.927, 1.455, 10.621], [8.038, 7.598, 5.023], [1.598, 0.23, 5.273], [6.657, 4.666, 8.62], [1.607, 3.85, 6.031], [4.051, 5.562, 8.543], [10.165, 6.702, 6.389], [6.602, 9.758, 5.502], [8.797, 2.923, 12.294], [1.216, 6.734, 5.95], [10.259, 3.219, 11.54], [4.51, 3.379, 9.5], [5.763, 9.173, 9.455], [2.69, 1.112, 6.106], [7.256, 5.486, 11.313], [2.389, 7.516, 11.231], [10.003, 8.85, 10.946], [6.994, 8.181, 9.971], [2.236, 9.136, 11.164], [8.066, 5.465, 8.54], [7.795, 4.17, 12.068], [7.5, 2.278, 9.338], [8.619, 6.443, 5.987], [5.19, 9.317, 7.874], [2.451, 5.576, 8.297], [8.099, 9.102, 5.653], [5.599, 3.932, 23.159], [4.129, 7.433, 24.547], [2.834, 2.186, 24.922], [1.451, 5.14, 21.136], [5.276, 9.182, 24.972], [4.148, 9.239, 21.048], [0.955, 7.567, 20.158], [8.129, 3.934, 22.969], [6.553, 6.206, 21.25], [6.716, 5.682, 23.45], [1.465, 2.185, 23.447], [3.998, 5.663, 20.673], [2.21, 8.876, 18.392], [9.275, 8.989, 20.55], [1.466, 9.184, 23.444], [0.09, 4.49, 17.196], [0.027, 2.182, 24.973], [7.982, 0.199, 20.81], [9.44, 5.947, 20.399], [2.834, 9.187, 24.919], [2.832, 5.688, 24.921], [4.129, 0.432, 24.549], [0.548, 2.334, 19.805], [10.357, 0.221, 15.243], [5.878, 1.887, 19.406], [10.03, 9.266, 17.677], [2.322, 3.349, 19.069], [4.263, 2.144, 20.733], [3.021, 2.089, 17.55], [2.879, 7.434, 22.962], [1.274, 2.9, 16.573], [5.274, 5.682, 24.972], [5.065, 4.943, 14.52], [8.083, 5.685, 24.926], [7.384, 3.008, 18.594], [4.328, 6.742, 15.117], [0.349, 3.935, 23.16], [1.502, 9.736, 21.279], [0.35, 7.435, 23.159], [0.027, 9.184, 24.972], [9.38, 7.434, 24.552], [6.913, 1.912, 21.222], [1.698, 2.26, 21.396], [4.848, 7.381, 21.046], [10.146, 3.842, 19.011], [0.207, 2.191, 14.905], [4.128, 3.932, 24.55], [8.129, 0.434, 22.968], [4.785, 2.886, 17.969], [8.085, 2.186, 24.927], [8.13, 7.433, 22.968], [3.17, 3.904, 20.84], [1.056, 8.19, 15.584], [6.716, 2.184, 23.452], [6.89, 0.246, 19.206], [9.308, 2.657, 16.469], [2.657, 0.243, 16.506], [2.879, 0.434, 22.963], [5.601, 0.434, 23.16], [9.382, 0.432, 24.551], [0.35, 0.434, 23.156], [1.464, 5.686, 23.446], [3.137, 0.349, 20.821], [5.276, 2.183, 24.977], [6.717, 9.184, 23.449], [0.484, 9.55, 19.608], [5.603, 7.433, 23.159], [9.379, 3.933, 24.554], [8.085, 9.186, 24.925], [8.142, 7.353, 20.856], [2.876, 3.934, 22.965], [0.026, 5.684, 24.974], [4.828, 4.014, 15.956], [1.254, 2.317, 11.734], [0.029, 5.189, 15.158], [1.488, 3.506, 13.791], [2.505, 6.051, 14.562], [6.37, 7.899, 17.676], [9.159, 2.737, 13.838], [3.395, 9.608, 17.5], [10.203, 9.106, 15.95], [1.208, 5.179, 13.959], [4.192, 8.391, 16.481], [1.682, 0.818, 19.084], [4.465, 7.655, 13.342], [6.826, 8.978, 21.358], [3.734, 2.762, 15.674], [8.86, 8.31, 15.347], [6.662, 9.414, 17.052], [0.951, 1.28, 12.96], [6.265, 6.816, 16.326], [0.575, 6.001, 19.888], [8.594, 5.059, 17.151], [7.908, 3.513, 17.075], [5.155, 7.788, 18.961], [9.743, 0.858, 19.997], [6.584, 3.464, 16.022], [10.393, 7.34, 10.515], [4.155, 0.361, 18.611], [2.989, 2.818, 11.626], [0.974, 5.95, 18.172], [6.192, 9.232, 12.355]]}, "structure_after_r2SCAN": {"cell_angstrom": [10.5, 10.5, 30.0], "elements": "O O O O O O O O O Si O O Si Si O Si Si Si O O O O O O O Si O O O O O Si O O O O O O O O O O Si Si Si O Si O O O Si O O O Si Si O O Si Si Si O Si O Si Si O O Si O Si Si O Hf O O O O O O O Hf Hf O O O Hf Hf O Hf O O O Hf Hf O Hf O O O Hf O O O O O O Hf O O O O Hf O O Hf O Hf Hf O O O O Hf O Hf O O O O O Hf O Hf Hf O Hf Hf O Hf O Hf O O V V O O O Tc O V Tc V O O O O O O O O O V O V O O O O O O O O", "tags": "100100010010101110101101110110001101111000110010000000101110111110110000222121121221112121122211111112121211212221111122122112111222221221222122111111111111111111111111111111", "positions_angstrom": [[1.262, 1.522, 10.129], [7.977, 2.748, 6.65], [0.426, 9.484, 7.233], [3.322, 9.724, 12.174], [2.584, 2.646, 5.523], [4.185, 0.449, 5.984], [9.515, 9.741, 5.046], [1.612, 5.529, 9.675], [2.039, 4.202, 7.549], [7.746, 1.691, 7.846], [0.719, 9.439, 11.741], [6.371, 1.012, 7.389], [2.339, 0.701, 9.208], [0.568, 9.525, 5.606], [4.142, 5.136, 16.477], [5.229, 4.792, 9.338], [1.133, 6.502, 10.852], [9.56, 9.828, 8.02], [4.594, 8.583, 10.411], [1.297, 8.131, 5.109], [8.301, 5.795, 10.093], [3.797, 1.007, 9.816], [8.597, 4.931, 5.409], [7.791, 7.384, 18.319], [6.454, 0.053, 9.927], [4.217, 2.328, 10.649], [0.085, 3.268, 6.021], [7.278, 6.777, 12.252], [5.683, 5.355, 10.802], [8.351, 9.051, 7.265], [9.152, 0.88, 7.85], [5.559, 10.349, 6.642], [5.617, 2.032, 11.394], [8.715, 8.91, 11.9], [2.138, 6.81, 7.285], [2.135, 9.641, 9.59], [9.623, 9.66, 9.588], [8.119, 1.511, 11.676], [0.694, 5.72, 12.196], [9.245, 4.48, 7.993], [2.243, 1.184, 7.675], [7.773, 6.522, 7.36], [7.279, 8.265, 11.606], [4.622, 8.72, 12.087], [9.147, 3.828, 6.484], [1.614, 5.299, 5.226], [6.911, 1.439, 10.602], [8.038, 7.598, 5.023], [1.598, 0.23, 5.273], [6.657, 4.666, 8.62], [1.607, 3.85, 6.031], [4.051, 5.562, 8.543], [10.165, 6.702, 6.389], [6.602, 9.758, 5.502], [8.775, 2.897, 12.23], [1.216, 6.734, 5.95], [10.208, 3.187, 11.438], [4.53, 3.362, 9.476], [5.77, 9.162, 9.436], [2.69, 1.112, 6.106], [7.238, 5.472, 11.303], [2.346, 7.512, 11.178], [9.97, 8.853, 10.916], [6.984, 8.16, 9.966], [2.199, 9.131, 11.15], [8.066, 5.465, 8.54], [7.758, 4.132, 12.024], [7.483, 2.282, 9.331], [8.619, 6.443, 5.987], [5.19, 9.317, 7.874], [2.451, 5.576, 8.297], [8.099, 9.102, 5.653], [5.677, 3.831, 22.802], [4.208, 7.331, 24.19], [2.912, 2.084, 24.565], [1.527, 5.056, 20.808], [5.354, 9.081, 24.615], [4.197, 9.143, 20.684], [1.012, 7.492, 19.845], [8.207, 3.832, 22.612], [6.605, 6.115, 20.888], [6.794, 5.581, 23.093], [1.543, 2.084, 23.09], [4.056, 5.569, 20.322], [2.17, 8.784, 17.994], [9.323, 8.9, 20.203], [1.544, 9.083, 23.087], [0.124, 4.434, 16.946], [0.105, 2.081, 24.616], [8.033, 0.1, 20.455], [9.513, 5.873, 20.128], [2.913, 9.086, 24.562], [2.911, 5.587, 24.564], [4.207, 0.331, 24.192], [0.585, 2.249, 19.481], [10.217, 0.093, 14.991], [5.966, 1.86, 19.097], [9.999, 9.044, 17.349], [2.352, 3.268, 18.729], [4.318, 2.057, 20.376], [3.048, 1.985, 17.234], [2.957, 7.333, 22.605], [1.302, 2.848, 16.291], [5.352, 5.58, 24.615], [5.123, 4.823, 14.227], [8.162, 5.584, 24.569], [7.408, 3.074, 18.353], [4.366, 6.59, 14.896], [0.427, 3.834, 22.803], [1.557, 9.664, 20.904], [0.428, 7.333, 22.802], [0.106, 9.083, 24.615], [9.458, 7.332, 24.195], [6.985, 1.826, 20.892], [1.761, 2.156, 21.038], [4.889, 7.284, 20.737], [10.209, 3.817, 18.76], [0.208, 2.054, 14.738], [4.206, 3.83, 24.193], [8.208, 0.333, 22.61], [4.821, 2.749, 17.621], [8.164, 2.085, 24.57], [8.209, 7.332, 22.611], [3.226, 3.818, 20.492], [1.04, 8.127, 15.191], [6.795, 2.083, 23.095], [6.95, 0.223, 18.84], [9.35, 2.533, 16.33], [2.655, 0.168, 16.126], [2.957, 0.333, 22.606], [5.679, 0.333, 22.803], [9.46, 0.331, 24.194], [0.429, 0.333, 22.799], [1.542, 5.584, 23.089], [3.199, 0.259, 20.466], [5.354, 2.082, 24.62], [6.795, 9.082, 23.092], [0.525, 9.466, 19.256], [5.681, 7.332, 22.802], [9.457, 3.832, 24.196], [8.163, 9.085, 24.568], [8.189, 7.263, 20.506], [2.955, 3.833, 22.608], [0.104, 5.583, 24.617], [4.874, 3.853, 15.64], [1.24, 2.351, 11.69], [0.01, 5.248, 14.964], [1.394, 3.448, 13.58], [2.531, 5.92, 14.358], [6.406, 7.8, 17.363], [9.162, 2.72, 13.765], [3.38, 9.518, 17.132], [10.145, 8.947, 15.62], [1.173, 5.138, 13.78], [4.219, 8.272, 16.19], [1.702, 0.747, 18.704], [4.451, 7.543, 13.155], [6.872, 8.886, 20.99], [3.75, 2.64, 15.333], [8.827, 8.124, 15.0], [6.66, 9.319, 16.728], [0.946, 1.213, 12.831], [6.298, 6.698, 16.026], [0.635, 5.924, 19.579], [8.623, 4.989, 16.836], [7.938, 3.446, 16.799], [5.187, 7.667, 18.631], [9.785, 0.765, 19.637], [6.635, 3.3, 15.719], [10.371, 7.38, 10.383], [4.144, 0.213, 18.254], [2.991, 2.817, 11.593], [1.009, 5.92, 17.851], [6.164, 9.213, 12.324]]}, "run_times": ["melt and quench of 2 cells with the learned potential PET-MAD, 64 runs (174 atoms): 2,580 to 5,944 s each on 4 vCPUs (AMD EPYC, Intel Xeon).", "r²SCAN relaxation, 127 runs (174 atoms): 127 to 1,290 s each on 16 vCPUs (AMD EPYC, Intel Xeon).", "HSE06 single point, 4 runs (174 atoms): 1,443 to 2,003 s each on 16 vCPUs (Intel Xeon)."]}